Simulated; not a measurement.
{"formula": "SrFeIrO6", "space_group": "P312", "property": "infrared spectrum", "method": {"name": "r²SCAN+U (U = 2.5 eV on Fe), from the harmonic vibrations at Γ and the Born charges, with those charges from Berry phases, and with the electronic permittivity in PBEsol+U (U = 3.5 eV on Fe and 2.5 eV on Ir)", "program": "dft", "known_error": "In our tests of r²SCAN on 200 measured infrared and Raman lines of 41 crystals, half of the frequencies were within 1.6% and nine in ten within 7%, soft ones worst, but no intensity was compared with a measurement; none of those tests was on a magnet."}, "notes": ["By symmetry, the optical modes are 3A1, seen in Raman spectra alone; 5A2, seen in infrared spectra alone; and 8E, seen in both Raman and infrared spectra.", "Only a few kinds of bond are examined in naming a mode's motion, so it may also stretch others.", "The magnetic order has less symmetry than the atoms, and the modes are averaged over its domains, so any splitting that it causes is left out.", "The lines are at their harmonic, transverse frequencies. Stability away from Γ wasn't calculated. Intensities are areas, averaged over directions and for a mole of the formula as it's written. A relative one has the largest as 100, and is null where symmetry forbids the line. Brackets give the direction of the field that is absorbed. Only the main shares of the kinetic energy are given.", "The values leave out spin–orbit coupling.", "The remaining notes are on the crystal's structure and ground state.", "With spin–orbit coupling a gap in r²SCAN+U is usually too narrow, so it needn't be nearer the real one than the gap without.", "The magnetic orders were compared without spin–orbit coupling, which is strong on Ir, and can change which is lowest.", "r²SCAN+U can choose the wrong magnetic order, or give one to a crystal that really has none."], "caution": "The crystal's structure or ground state is in some doubt; see the notes after the results.", "values": {"infrared_active_lines": 13, "strongest_line_cm-1": 431, "its_intensity_km_per_mol": 5304, "total_intensity_km_per_mol": 10062, "highest_polar_longitudinal_frequency_cm-1": 653, "lines": [{"frequency_cm-1": 121, "symmetry": "E (⊥ c)", "relative_intensity": 5, "raman_active": true, "kinetic_energy": "Sr 78%"}, {"frequency_cm-1": 137, "symmetry": "A2 (∥ c)", "relative_intensity": 3, "raman_active": false, "kinetic_energy": "Sr 64%, O 28%"}, {"frequency_cm-1": 156, "symmetry": "A2 (∥ c)", "relative_intensity": 0, "raman_active": false, "kinetic_energy": "Fe 61%, Ir 30%"}, {"frequency_cm-1": 207, "symmetry": "E (⊥ c)", "relative_intensity": 3, "raman_active": true, "kinetic_energy": "O 93%"}, {"frequency_cm-1": 248, "symmetry": "A2 (∥ c)", "relative_intensity": 0, "raman_active": false, "kinetic_energy": "O 70%, Sr 16%"}, {"frequency_cm-1": 252, "symmetry": "E (⊥ c)", "relative_intensity": 40, "raman_active": true, "kinetic_energy": "O 84%"}, {"frequency_cm-1": 296, "symmetry": "A1", "relative_intensity": null, "raman_active": true, "kinetic_energy": "O 100%"}, {"frequency_cm-1": 306, "symmetry": "E (⊥ c)", "relative_intensity": 6, "raman_active": true, "kinetic_energy": "Fe 65%, Ir 21%"}, {"frequency_cm-1": 404, "symmetry": "E (⊥ c)", "relative_intensity": 9, "raman_active": true, "kinetic_energy": "O 99%"}, {"frequency_cm-1": 431, "symmetry": "E (⊥ c)", "relative_intensity": 100, "raman_active": true, "kinetic_energy": "O 88%", "motion": "stretches Fe–O"}, {"frequency_cm-1": 483, "symmetry": "A2 (∥ c)", "relative_intensity": 1, "raman_active": false, "kinetic_energy": "O 89%", "motion": "stretches Fe–O"}, {"frequency_cm-1": 529, "symmetry": "A1", "relative_intensity": null, "raman_active": true, "kinetic_energy": "O 100%", "motion": "stretches Fe–O"}, {"frequency_cm-1": 579, "symmetry": "E (⊥ c)", "relative_intensity": 3, "raman_active": true, "kinetic_energy": "O 98%", "motion": "stretches Ir–O"}, {"frequency_cm-1": 612, "symmetry": "A2 (∥ c)", "relative_intensity": 13, "raman_active": false, "kinetic_energy": "O 82%", "motion": "stretches Ir–O"}, {"frequency_cm-1": 635, "symmetry": "E (⊥ c)", "relative_intensity": 6, "raman_active": true, "kinetic_energy": "O 93%", "motion": "stretches Ir–O"}, {"frequency_cm-1": 707, "symmetry": "A1", "relative_intensity": null, "raman_active": true, "kinetic_energy": "O 100%", "motion": "stretches Ir–O"}]}, "structure": {"cell": {"a": 5.121, "c": 5.391}, "sites": [["Sr", "1a", 0, 0, 0], ["Fe", "1d", "1/3", "2/3", 0.5], ["Ir", "1f", "2/3", "1/3", 0.5], ["O", "6l", 0.3757, 0.0045, 0.6978]], "relaxed_in": "r²SCAN+U (U = 2.5 eV on Fe)", "starting_structure": "a calculated one from the Alexandria database"}, "ground_state": {"method": "r²SCAN+U", "program": "dft", "energy_above_hull_meV_per_atom": 46, "magnetic_order": "antiferromagnetic", "kind_of_order_is_decided_in_this_method": false}, "notes_on_the_results": {"notes": ["HSE06 gave no electronic permittivity. The electrons settled in another magnetic state. So PBEsol stood in for HSE06, with a U of 3.5 eV on Fe and 2.5 eV on Ir. In our tests PBEsol+U's value was 8 to 34% above HSE06's in seven magnets, and 81% in one with a narrow gap, so it doesn't compare well with another crystal's in HSE06.", "The Born charges, as means over directions and each element's atoms, are 2.95 for Sr, 4.40 for Fe, 6.11 for Ir and −2.24 for O. A line's dipole needn't follow from the mean Born charges, since their principal values run from 2.50 to 3.85 for Sr, from 0.80 to 6.20 for Fe, from 3.03 to 7.65 for Ir and from −4.18 to −0.80 for O.", "The remaining notes are on the crystal's structure and ground state.", "The magnetic order is undecided, since the states that were compared may fill their orbitals differently.", "In its magnetic order, a distortion strains the crystal by up to 2.0% and shifts atoms by up to 0.09 Å, which is averaged out in the structure that is given.", "The crystal has moments on Ir, which has no U, and in our tests on such compounds the gap in r²SCAN+U was typically a third of HSE06's."]}, "run_times": {"this_property": ["r²SCAN+U finite-difference Γ-point phonons with their ground state (18 atoms, 150 k-points, spin-polarised): 9.2 min on 16 vCPUs (AMD EPYC).", "r²SCAN+U single point with Berry-phase polarisation, 28 runs (18 atoms, 175 k-points, spin-polarised): 16 to 56 s each on 16 vCPUs, summing to 19 min.", "HSE06 single point (18 atoms, 36 k-points, spin-polarised): 20 min on 16 vCPUs (AMD EPYC).", "HSE06 DFPT permittivity and Born charges with their ground state (18 atoms, 36 k-points, further k-points of its own for the field's response, spin-polarised): 6.4 min on 32 vCPUs (AMD EPYC).", "PBEsol+U single point, 12 runs (18 atoms, spin-polarised): from 12 s (24 k-points, light settings) to 21 s (36 k-points) on 4 vCPUs (AMD EPYC), summing to 3.4 min.", "PBEsol+U single point (18 atoms, 150 k-points, spin-polarised): 14 s on 16 vCPUs (AMD EPYC).", "PBEsol+U search for the lowest filling of the orbitals, 2 runs (18 atoms, 12 k-points, spin-polarised, light settings): 12 to 27 s each on 4 vCPUs (AMD EPYC).", "PBEsol+U single point with band energies, 3 runs (18 atoms, 150 k-points, spin-polarised): from 17 s (bands at 15 k-points) to 39 s (bands at 162 k-points) on 16 vCPUs (AMD EPYC), summing to 77 s.", "PBEsol+U DFPT permittivity and Born charges with their ground state (18 atoms, 150 k-points, further k-points of its own for the field's response, spin-polarised): 91 s on 16 vCPUs (AMD EPYC).", "Together these used 17 vCPU-hours."]}}